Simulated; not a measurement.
{"formula": "LaY2Ni4Zn2", "space_group": "C2/m", "property": "surface energy and work function", "of": {"face": "(2 0 -1)", "termination": "half a plane of La, with Y at 0.57 Å beneath it as cut"}, "method": {"name": "r²SCAN on a slab", "program": "dft", "known_error": "In our r²SCAN tests, work functions were 0.2 eV too low on average and up to 0.7 (37 faces of 16 crystals), and five elements' mean surface energies within 21% of measurement; compounds' are untested."}, "notes": ["The slab has no spin, so any moment that Ni would take up at the face is left out.", "The surface stress is rough: in our test on one face of a metal, it went from 0.8 to 1.9 N/m with the mesh and the thickness.", "The cut leaves half of one plane on each side, and a face that ends in a whole plane can have very different values.", "The slab is bare and stoichiometric. A learned potential (PET-OMat) chose its cut and starting positions, from which r²SCAN relaxed it. A reconstruction may have been missed, and no other thickness was tried."], "values": {"surface_energy_J_per_m2": 1.21, "work_function_eV": 2.64, "tensile_surface_stress_averaged_over_directions_N_per_m": 1.4, "outer_atoms_move_out_from_slab_middle_A": {"La": -0.22}}, "structure": {"cell": {"a": 9.736, "b": 4.15, "c": 8.137, "beta": 97.76}, "sites": [["La", "2a", 0, 0, 0], ["Y", "4i", 0.3735, 0, 0.617], ["Ni", "4i", 0.0843, 0, 0.6303], ["Ni", "4i", 0.2612, 0, 0.914], ["Zn", "4i", 0.3188, 0, 0.2255]], "relaxed_in": "r²SCAN", "starting_structure": "a guess, made by putting other elements into another crystal's structure, and relaxing or resizing it with learned potentials", "slab": {"atoms": 54, "thickness_A": 13.2, "surface_cell": {"a": 4.15, "b": 17.8, "gamma": 90.0}}}, "ground_state": {"method": "r²SCAN", "program": "dft", "energy_above_hull_meV_per_atom": 0, "magnetic_order": "none"}, "notes_on_the_results": {"notes": ["The cut breaks 10.8 La–Ni (2.73 to 3.22 Å), 10.8 Y–Ni (2.78 to 2.83 Å), 10.8 Y–Zn (3.18 Å), 8.1 La–Zn (3.39 to 3.41 Å), 5.4 La–Y (3.81 Å) and 5.4 Y–Y (3.53 Å) bonds per nm², for the two new faces together.", "Another cut of this face gives 1.21 J/m², as the mean of its two sides."]}, "run_times": {"this_property": ["The learned potential PET-OMat, first guess at the structure, which DFT may not use (9 atoms): 10 s on 4 vCPUs (AMD EPYC).", "The learned potential PET-OMat, screening and relaxations of candidate slabs, 3 runs (at most 112 atoms): from 38 s (1 face) to 3.0 min (15 faces) on 16 vCPUs, summing to 4.5 min.", "r²SCAN relaxation in a fixed cell, 4 runs (cell with vacuum): from 49 s (18 atoms, 81 k-points, 5 steps) to 4.9 min (54 atoms, 27 k-points, 6 steps) on 16 vCPUs, summing to 9.1 min.", "r²SCAN single point, 8 runs: from 17 s (9 atoms, 1,764 k-points) to 3.1 min (54 atoms, 56 k-points, cell with vacuum) on 16 vCPUs, summing to 12 min.", "Together these used 6.8 vCPU-hours.", "These runs were for 4 cuts of its faces together."]}}